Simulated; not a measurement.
{"formula": "TlMnICl2", "space_group": "P2_1/m", "property": "magnetic ground state among collinear orders", "method": {"name": "r²SCAN+U+rVV10 (U = 1.7 eV on Mn)", "program": "dft", "known_error": "On oxides and halides with a U in our tests, it told rightly whether a magnet has a net moment or is an antiferromagnet in 158 of 184, missed measured ordered moments by 0.3 μB on average, and gave an order to 10 of 11 that really have none. Its competing phases and elements may have used any of our builds. Put on one zero, their energies agreed within 0.13 meV per atom in nine of ten, but about one magnetic run in fifty ended in another state."}, "notes": ["The moments are spins alone, and a site's is that within a sphere whose radius is about 0.4 of its atom's shortest bond.", "The values with spin–orbit coupling rest on a further run, with no atom moved and the spins started along c. All the others leave it out.", "In our tests on five chlorides and bromides, the gap in r²SCAN with a U was up to 1.5 eV too narrow.", "With spin–orbit coupling a gap in r²SCAN+U+rVV10 is usually too narrow, so it needn't be nearer the real one than the gap without."], "caution": "Some of these results are doubtful; see the notes after them.", "values": {"magnetic_order": "antiferromagnetic", "kind_of_order_is_decided_in_this_method": true, "net_moment_μB_per_formula_unit": 0.0, "site_moments_μB": {"Mn": [4.33, -4.33]}, "with_spin_orbit": {"sizes_of_spin_moments_μB": {"Mn": 4.32}}, "without_it_on_the_same_k_points": {"sizes_of_spin_moments_μB": {"Mn": 4.33}}, "list_of_orders": [{"order": "the ground state's order (spins opposed in half of the Mn–Mn pairs at 3.90 Å, all at 5.21 Å, half at 5.23 Å, all at 7.21 Å and all at 8.46 Å)", "energy_meV_per_magnetic_atom": -14.2}, {"order": "spins opposed in half of the Mn–Mn pairs at 3.90 Å, all at 5.21 Å, half at 5.23 Å, all at 7.21 Å and none at 8.46 Å", "energy_meV_per_magnetic_atom": -14.1}, {"order": "spins opposed in half of the Mn–Mn pairs at 3.90 Å, all at 5.21 Å, half at 5.23 Å, none at 7.21 Å and none at 8.46 Å", "energy_meV_per_magnetic_atom": -14.0}, {"order": "spins opposed in half of the Mn–Mn pairs at 3.90 Å, all at 5.21 Å, half at 5.23 Å, none at 7.21 Å and all at 8.46 Å", "energy_meV_per_magnetic_atom": -14.0}, {"order": "parallel spins", "energy_meV_per_magnetic_atom": 0}]}, "structure": {"cell": {"a": 8.469, "b": 5.193, "c": 7.205, "beta": 92.75}, "sites": [["Tl", "2e", 0.1581, 0.25, 0.2693], ["Mn", "2e", 0.4478, 0.25, 0.8055], ["I", "2e", 0.1264, 0.25, 0.7542], ["Cl", "2e", 0.5342, 0.25, 0.1368], ["Cl", "2e", 0.656, 0.25, 0.6051]], "relaxed_in": "r²SCAN+U+rVV10 (U = 1.7 eV on Mn)", "starting_structure": "a calculated one from the Alexandria database"}, "ground_state": {"method": "r²SCAN+U+rVV10", "program": "dft", "energy_above_hull_meV_per_atom": 79}, "notes_on_the_results": {"notes": ["By their coarse meshes of k-points, the list's energies can be several meV off.", "The crystal's relaxation moved far from the starting structure.", "Spins are opposed in half of the Mn–Mn pairs at 3.89 Å and in all at 5.19 Å. The spins form alternating (111) layers, 3.7 Å apart. The pairs that Cl bridges at over 140° are Mn–Cl–Mn at 5.19 Å (161°), all opposed.", "This is the lowest state found from 18 collinear starts. The list's distances and energies, per Mn, are from rougher runs with fewer k-points, on the structure relaxed from parallel spins. With the two compared states relaxed and with the full k-points, this state lies 14.4 meV per Mn below parallel spins. The list leaves out further states, from −1.5 up.", "In its magnetic order, a distortion shifts atoms by up to 0.01 Å, which is averaged out in the structure that is given."]}}